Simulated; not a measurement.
{"property": "hyperfine couplings of a paramagnetic defect, as ESR and ENDOR would see them", "host": "cubic BN", "formula": "BN", "defect": "C on a site of N next to Si on a site of B", "symbol": "C_N–Si_B", "charge": 1, "spin_S": "1/2", "method": "Every coupling is calculated by DFT, and not measured, in the plane-wave PAW program VASP 6.6.1 (a patched build), with the tensors as in Szász, Hornos, Marsman and Gali (Phys. Rev. B 88, 075202). Each is under its method's name: the screened hybrid HSE06; DD-PBE0, an unscreened hybrid with a share of 1/ε∞ = 0.224 of exact exchange (with ε∞ from r²SCAN in our DFT code); the meta-GGA r²SCAN; or the GGA PBEsol. With less exact exchange a trapped carrier tends to spread further. The cell has 216 sites, on r²SCAN's lattice from our DFT code, with the Γ point alone, a cutoff of 400 eV and the PAW files B, C, N and Si_GW. The starting structure and the spin came from an earlier search over sites, shapes and spins, in r²SCAN and HSE06 in our DFT code. HSE06 relaxed it at that spin, aiming at forces under 0.05 eV/Å. Each method was then made self-consistent at that one structure and spin, from HSE06's orbitals. The contact term includes VASP's perturbative term for the core's polarisation at B, C and N, which VASP finds with a GGA's potential in every method. It leaves out the frozen core's polarisation at Si. The calculation is scalar-relativistic, with no spin–orbit coupling, and so has no g shift and no orbital term. It has no vibrations either. Nuclear spins, moments and abundances are from EasySpin's table, after Stone (IAEA INDC(NDS)-0658 and 0650).", "lab_check": "For nuclei other than transition-metal guests' own, the method passed its check against 73 measured couplings of 45 centres: HSE06's median error in a coupling's size was 7%, with 65 within 30%. DD-PBE0's was 7%, r²SCAN's 10% and PBEsol's 19%. HSE06's median error in 16 measured quadrupole couplings' sizes was 8%, and 58 of 71 centres had the point group of their source's model. Signs weren't checked, and many of the measured values were read from abstracts or from others' tables. Another 8 measured centres have no finished calculation.", "known_error": "In tests in HSE06 on a few centres, the largest coupling of the atom with the most spin changed by up to 7% in a cell twice as large (5 centres, in SiC, AlN, Si₃N₄ and HfO₂), by up to 3% with a higher cutoff and finer grids (9 centres), and by under 1% when relaxed further (10). In the first two of those tests, weaker couplings changed by up to 11% and 6%. All of those were at the Γ point. For five more centres in smaller cells of InGaZnO₄, In₂O₃ and ZnO, three of them at a mean-value point, the higher cutoff and finer grids changed none by over 4%. In narrower gaps the spin reaches further, and the errors are larger: for Se⁺ in Si, in PBEsol, 512 sites on a mesh changed the nearest Si's coupling by about 20%, and a weaker one by over a factor of two. Each PAW file was tested on a few small radicals or free ions, against all-electron X2C in PySCF in the same functional, with the coupling's operator by our own code. Each isotope below has VASP's error in a for the worst test with s-like spin, and for the worst with pure p or d spin, whose a comes from polarisation alone, where there was such a test. Those errors are percentages of the all-electron HSE06 value, and a positive one lies on the side away from zero. With p or d spin, much of r²SCAN's and PBEsol's difference from HSE06 in a is this error in the core's treatment, so b and the atoms' spins compare the functionals more fairly. The field gradients weren't tested in that way. Quadrupole couplings of B, Zn, Ga, Ge and In may be somewhat off. Searching 61 defects again, with three times the random moves, found a lower state at 7 of their 183 stable charges (4%).", "definitions": "Couplings are for H = S·A·I, with the state's whole spin S, and include the sign of the isotope's magnetic moment. The isotropic part a is the contact term. The axial part b is half of the dipolar principal value of largest size, so an axial tensor has a + 2b along its axis and a − b across it. At g = 2, 28.0 MHz splits a line by 1 mT. Vzz is the electric field gradient's principal value of largest size, and η is |Vxx − Vyy|/|Vzz|. In the methods other than HSE06, b and Vzz are from the principal values whose axes lie nearest to HSE06's. An atom's spin is the net spin, in electrons, of all the space that is nearer to it than to any other atom, so a vacancy's is shared among its neighbours. The parts by angular momentum are those within its PAW sphere, which misses much of a diffuse orbital and can take in some of a neighbour's. Places are in Å from the defect's middle. They and the axes are in the Cartesian frame of the primitive cell below. A small v is a vacancy.", "notes": ["In HSE06 16% of the net spin lies on the half of the cell's atoms that are furthest from the defect and from its main spins, so its couplings probably depend on the cell's size."], "structure_in_HSE06": {"in_words": "One Si lies on a 4-fold site of B, with 3 N at 1.69 Å and 1 C at 1.74 Å. One C lies on a 4-fold site of N, with 3 B at 1.56 to 1.57 Å and 1 Si at 1.74 Å. Those two atoms are 1.74 Å apart.", "atoms_as_element_x_y_z_spin": ["Si -0.50 0.50 0.50 0.06", "C 0.50 -0.50 -0.50 0.26", "B 1.32 0.55 -1.32 0.01", "B 1.32 -1.32 0.55 0.01", "B -0.56 -1.32 -1.32 0.01", "N -1.49 1.49 -0.46 0.02", "N -1.49 -0.46 1.49 0.02", "N 0.46 1.49 1.49 0.02"]}, "spin_on_all_atoms_by_element": {"HSE06": {"B": 0.03, "C": 0.26, "N": 0.65, "Si": 0.06}, "DD-PBE0": {"B": 0.03, "C": 0.25, "N": 0.66, "Si": 0.06}, "r²SCAN": {"B": 0.01, "C": 0.18, "N": 0.77, "Si": 0.04}, "PBEsol": {"B": 0.07, "C": 0.15, "N": 0.74, "Si": 0.04}}, "isotopes": {"¹³C": {"I": "1/2", "γ/2π_MHz/T": 10.708, "natural_abundance_percent": 1.07, "tests_on_radicals": {"with s-like spin": {"all_electron_a_in_HSE06_MHz": 288, "VASP's_error_percent": {"HSE06": 1, "r²SCAN": 9, "PBEsol": 5}}, "with pure p spin": {"all_electron_a_in_HSE06_MHz": 83.2, "VASP's_error_percent": {"HSE06": 5, "r²SCAN": 40, "PBEsol": 19}}, "VASP's_error_in_b_in_HSE06_percent": 3}}, "²⁹Si": {"I": "1/2", "γ/2π_MHz/T": -8.465, "natural_abundance_percent": 4.6832, "tests_on_radicals": {"with s-like spin": {"all_electron_a_in_HSE06_MHz": -416, "VASP's_error_percent": {"HSE06": 1, "r²SCAN": -5, "PBEsol": 2}}, "with pure p spin": {"all_electron_a_in_HSE06_MHz": -145, "VASP's_error_percent": {"HSE06": 3, "r²SCAN": -15, "PBEsol": 8}}, "VASP's_error_in_b_in_HSE06_percent": -1}}, "¹¹B": {"I": "3/2", "γ/2π_MHz/T": 13.663, "Q_barn": 0.04059, "natural_abundance_percent": 80.1, "tests_on_radicals": {"with s-like spin": {"all_electron_a_in_HSE06_MHz": 375, "VASP's_error_percent": {"HSE06": 1, "r²SCAN": 2, "PBEsol": 4}}, "with pure p spin": {"all_electron_a_in_HSE06_MHz": -22.0, "VASP's_error_percent": {"HSE06": 99, "r²SCAN": -81, "PBEsol": 5}}, "VASP's_error_in_b_in_HSE06_percent": 2}}, "¹⁴N": {"I": "1", "γ/2π_MHz/T": 3.078, "Q_barn": 0.02044, "natural_abundance_percent": 99.632, "tests_on_radicals": {"with s-like spin": {"all_electron_a_in_HSE06_MHz": 127, "VASP's_error_percent": {"HSE06": 2, "r²SCAN": 13, "PBEsol": 5}}, "with pure p spin": {"all_electron_a_in_HSE06_MHz": 26.2, "VASP's_error_percent": {"HSE06": 6, "r²SCAN": 67, "PBEsol": 22}}, "VASP's_error_in_b_in_HSE06_percent": 3}}}, "about_the_shells": "No symmetry was imposed on the runs. The approximate point group has those of the crystal's operations that keep the nearby atoms within 0.07 Å (0.2 Å in a flexible network, if its bonds match), and the main spins and their couplings within 15%, in HSE06 or on a mesh if one was run. Spins and tensors are averaged over it, since the supercell and its k-point often have less symmetry than the defect. Where they split like nuclei by more than that, the group found is too low. A shell is the nuclei of one element that lie about as far from the defect's middle and whose principal values match within about 5% of the largest, by symmetry or by chance. Its values are their mean, and its place, neighbours and axis are those of one of them. Only the defect's own atoms, those with the most spin and the most strongly coupled are given, and none that lies nearly as close to the defect's image in the next cell. The values are for one frozen structure, whose spin can be gathered on fewer atoms than ESR finds. A real centre that hops or tunnels between like distortions shows their average, and one on another of the host's sites may differ.", "approximate_point_group": "C3v", "shells": [{"nucleus": "¹³C", "count": 1, "role": "the defect's own and the one with the most spin in HSE06", "place_Å": "0.50 -0.50 -0.50", "neighbours": "3 B at 1.56 to 1.57 Å and 1 Si at 1.74 Å", "spin_on_each_atom": {"HSE06": 0.259, "DD-PBE0": 0.251, "r²SCAN": 0.181, "PBEsol": 0.149}, "spin_in_its_sphere_in_HSE06": {"s": 0.015, "p": 0.165}, "isotropic_a_MHz": {"HSE06": 71.1, "DD-PBE0": 68.4, "r²SCAN": 62.2, "PBEsol": 39.8}, "core's_part_of_a_in_HSE06_MHz": -31.3, "axial_b_MHz": {"HSE06": 28.7, "DD-PBE0": 27.7, "r²SCAN": 20.3, "PBEsol": 16.3}, "principal_values_in_HSE06_MHz": [128, 42.4, 42.4], "axis_of_b_in_HSE06": "0.58 -0.58 -0.58"}, {"nucleus": "²⁹Si", "count": 1, "role": "the defect's own", "place_Å": "-0.50 0.50 0.50", "from_the_nearest_atom_with_the_most_spin_Å": 1.74, "neighbours": "3 N at 1.69 Å and 1 C at 1.74 Å", "spin_on_each_atom": {"HSE06": 0.062, "DD-PBE0": 0.06, "r²SCAN": 0.043, "PBEsol": 0.038}, "spin_in_its_sphere_in_HSE06": {"s": 0.009, "p": 0.049, "d": 0.016}, "isotropic_a_MHz": {"HSE06": -70.4, "DD-PBE0": -68.4, "r²SCAN": -53.0, "PBEsol": -48.7}, "axial_b_MHz": {"HSE06": -18.2, "DD-PBE0": -17.6, "r²SCAN": -12.1, "PBEsol": -10.4}, "principal_values_in_HSE06_MHz": [-107, -52.2, -52.2], "axis_of_b_in_HSE06": "0.58 -0.58 -0.58"}, {"nucleus": "¹¹B", "count": 3, "place_Å": "1.32 -1.32 0.56", "from_the_nearest_atom_with_the_most_spin_Å": 1.57, "neighbours": "3 N at 1.56 to 1.58 Å and 1 C at 1.57 Å", "spin_on_each_atom": {"HSE06": 0.008, "DD-PBE0": 0.008, "r²SCAN": 0.005, "PBEsol": 0.009}, "spin_in_its_sphere_in_HSE06": {"s": -0.002, "p": 0.004}, "isotropic_a_MHz": {"HSE06": -12.5, "DD-PBE0": -11.9, "r²SCAN": -10.7, "PBEsol": -5.14}, "core's_part_of_a_in_HSE06_MHz": -0.85, "axial_b_MHz": {"HSE06": 2.07, "DD-PBE0": 2.02, "r²SCAN": 1.46, "PBEsol": 1.24}, "principal_values_in_HSE06_MHz": [-15.5, -13.7, -8.36], "axis_of_b_in_HSE06": "-0.64 0.64 -0.43", "quadrupole_coupling_eQVzz/h_MHz": {"HSE06": -0.99, "DD-PBE0": -1.0, "r²SCAN": -1.13, "PBEsol": -1.11}, "η_in_HSE06": 0.28}, {"nucleus": "¹⁴N", "count": 3, "place_Å": "2.22 -2.21 -0.39", "from_the_nearest_atom_with_the_most_spin_Å": 2.43, "neighbours": "4 B at 1.56 to 1.58 Å", "spin_on_each_atom": {"HSE06": 0.071, "DD-PBE0": 0.07, "r²SCAN": 0.057, "PBEsol": 0.049}, "spin_in_its_sphere_in_HSE06": {"s": 0.003, "p": 0.057}, "isotropic_a_MHz": {"HSE06": 4.82, "DD-PBE0": 4.53, "r²SCAN": 5.24, "PBEsol": 2.27}, "core's_part_of_a_in_HSE06_MHz": -4.44, "axial_b_MHz": {"HSE06": 4.51, "DD-PBE0": 4.43, "r²SCAN": 3.63, "PBEsol": 3.04}, "principal_values_in_HSE06_MHz": [13.8, 0.33, 0.28], "axis_of_b_in_HSE06": "0.66 -0.66 -0.36", "quadrupole_coupling_eQVzz/h_MHz": {"HSE06": 0.59, "DD-PBE0": 0.57, "r²SCAN": 0.39, "PBEsol": 0.33}, "η_in_HSE06": 0.05}, {"nucleus": "¹¹B", "count": 3, "place_Å": "1.29 -3.10 -1.29", "from_the_nearest_atom_with_the_most_spin_Å": 2.83, "neighbours": "4 N at 1.56 Å", "spin_on_each_atom": {"HSE06": -0.003, "DD-PBE0": -0.003, "r²SCAN": -0.003, "PBEsol": -0.001}, "spin_in_its_sphere_in_HSE06": {"s": -0.001, "p": -0.003}, "isotropic_a_MHz": {"HSE06": -5.09, "DD-PBE0": -4.94, "r²SCAN": -5.33, "PBEsol": -2.82}, "core's_part_of_a_in_HSE06_MHz": 0.47, "axial_b_MHz": {"HSE06": 0.4, "DD-PBE0": 0.39, "r²SCAN": 0.33, "PBEsol": 0.3}, "principal_values_in_HSE06_MHz": [-5.85, -5.12, -4.29], "quadrupole_coupling_eQVzz/h_MHz": {"HSE06": 0.04, "DD-PBE0": 0.04, "r²SCAN": 0.06, "PBEsol": 0.06}}, {"nucleus": "¹⁴N", "count": 3, "place_Å": "-1.49 1.49 -0.46", "from_the_nearest_atom_with_the_most_spin_Å": 2.81, "neighbours": "3 B at 1.57 Å and 1 Si at 1.69 Å", "spin_on_each_atom": {"HSE06": 0.025, "DD-PBE0": 0.024, "r²SCAN": 0.021, "PBEsol": 0.019}, "spin_in_its_sphere_in_HSE06": {"s": 0.001, "p": 0.021}, "isotropic_a_MHz": {"HSE06": 1.28, "DD-PBE0": 1.21, "r²SCAN": 1.7, "PBEsol": 0.71}, "core's_part_of_a_in_HSE06_MHz": -1.64, "axial_b_MHz": {"HSE06": 1.73, "DD-PBE0": 1.7, "r²SCAN": 1.46, "PBEsol": 1.28}, "principal_values_in_HSE06_MHz": [4.75, -0.45, -0.44], "axis_of_b_in_HSE06": "0.69 -0.69 -0.20", "quadrupole_coupling_eQVzz/h_MHz": {"HSE06": -0.74, "DD-PBE0": -0.75, "r²SCAN": -0.84, "PBEsol": -0.84}, "η_in_HSE06": 0.37}, {"nucleus": "¹⁴N", "count": 3, "place_Å": "4.00 -4.00 -0.39", "from_the_nearest_atom_with_the_most_spin_Å": 4.95, "neighbours": "4 B at 1.56 Å", "spin_on_each_atom": {"HSE06": 0.014, "DD-PBE0": 0.014, "r²SCAN": 0.015, "PBEsol": 0.014}, "spin_in_its_sphere_in_HSE06": {"s": 0.001, "p": 0.012}, "isotropic_a_MHz": {"HSE06": 0.98, "DD-PBE0": 0.93, "r²SCAN": 1.34, "PBEsol": 0.56}, "core's_part_of_a_in_HSE06_MHz": -0.93, "axial_b_MHz": {"HSE06": 0.96, "DD-PBE0": 0.96, "r²SCAN": 1.01, "PBEsol": 0.91}, "principal_values_in_HSE06_MHz": [2.9, 0.02, 0.01], "axis_of_b_in_HSE06": "0.69 -0.69 -0.23", "quadrupole_coupling_eQVzz/h_MHz": {"HSE06": 0.1, "DD-PBE0": 0.1, "r²SCAN": 0.09, "PBEsol": 0.09}}, {"nucleus": "¹⁴N", "count": 3, "place_Å": "2.19 -4.00 -2.19", "from_the_nearest_atom_with_the_most_spin_Å": 4.24, "neighbours": "4 B at 1.56 Å", "spin_on_each_atom": {"HSE06": 0.015, "DD-PBE0": 0.015, "r²SCAN": 0.016, "PBEsol": 0.015}, "spin_in_its_sphere_in_HSE06": {"s": 0.001, "p": 0.013}, "isotropic_a_MHz": {"HSE06": 0.75, "DD-PBE0": 0.71, "r²SCAN": 1.17, "PBEsol": 0.39}, "core's_part_of_a_in_HSE06_MHz": -1.01, "axial_b_MHz": {"HSE06": 1.02, "DD-PBE0": 1.03, "r²SCAN": 1.06, "PBEsol": 0.96}, "principal_values_in_HSE06_MHz": [2.78, -0.27, -0.27], "axis_of_b_in_HSE06": "-0.57 0.59 0.57", "quadrupole_coupling_eQVzz/h_MHz": {"HSE06": 0.18, "DD-PBE0": 0.18, "r²SCAN": 0.15, "PBEsol": 0.14}, "η_in_HSE06": 0.06}], "agreement_between_methods": {"about": "Each is against HSE06. The overlap is 1 − Σ|s − s′|/Σ(|s| + |s′|) over all atoms, and is 1 where their spins are the same. The counts and the mean are over the shells above that have a principal value of 5 MHz or more in HSE06, and the mean is of the changes' sizes, in the principal value whose axis lies nearest to that of HSE06's largest. DD-PBE0 has nearly HSE06's share of exact exchange in this host, so their agreement is little test.", "DD-PBE0": {"overlap_of_the_atoms'_spins": 0.99, "shells_with_the_same_sign_of_a": "5 of 5", "same_strongest_shell": true, "mean_change_in_the_largest_principal_value_percent": 3}, "r²SCAN": {"overlap_of_the_atoms'_spins": 0.84, "shells_with_the_same_sign_of_a": "5 of 5", "same_strongest_shell": true, "mean_change_in_the_largest_principal_value_percent": 15}, "PBEsol": {"overlap_of_the_atoms'_spins": 0.78, "shells_with_the_same_sign_of_a": "5 of 5", "same_strongest_shell": true, "mean_change_in_the_largest_principal_value_percent": 43}}, "host_crystal": {"space_group": "F-43m", "primitive_cell_Å": ["1.8049 -1.8049 0.0000", "-1.8049 0.0000 -1.8049", "1.8049 1.8049 0.0000"], "supercell_matrix": [[-3, 0, 3], [-3, 0, -3], [-3, -6, -3]], "nearest_image_Å": 10.8}, "run_times": ["a rough start in PBEsol or PBEsol+U, an HSE06 relaxation, and the couplings in HSE06 and then in the three other methods, in VASP (216 atoms): 2,402 s on 16 vCPUs (Intel Xeon)."]}